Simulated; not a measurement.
{"series": "added H, on bare Cu(100)", "what_changes": "the coverage", "about": "These values are gathered from the members' own records, and the series may have further members that aren't given here. A pair of members is compared in the methods that have both. The methods disagree on it if two put it in opposite orders, each by more than any stated margin, and it's otherwise too close to tell if one is within that margin. Signs are counted likewise. A percentage is null where the mean size is within the margin. Agreement between methods doesn't show that they're right.", "quantities": [{"quantity": "the mean energy of 1/2 H₂(g) → H(surface), in eV", "methods_and_checks": ["r²SCAN+rVV10, on the lowest structures that a search on learned potentials and DFT's relaxations found. A mean or a change counts from the starting surface. RPBE and rev-vdW-DF2 are single points on the r²SCAN+rVV10 structures and lattice, and of those only rev-vdW-DF2 has dispersion. The cell keeps the untreated lattice, so a modified layer can be strained. Energies have no zero-point, thermal or spin–orbit terms, and none is a barrier. Against measurements, r²SCAN+rVV10 overbound atoms on metals by a mean 12% of their bonds (28% for halogens), where RPBE erred by 5%, and its shifts of levels were off by 38%. Both missed our marks."], "members": [{"member": "1.0 per nm², or 1/16 for each (1×1) cell of the unreconstructed face", "note": "The added atoms lie on the surface, and break none of its back bonds.", "r²SCAN+rVV10": -0.29, "RPBE": 0.05, "rev-vdW-DF2": -0.1}, {"member": "3.9 per nm², or 1/4 for each (1×1) cell of the unreconstructed face", "note": "The added atoms lie on the surface, and break none of its back bonds.", "r²SCAN+rVV10": -0.26, "RPBE": 0.02, "rev-vdW-DF2": -0.1}, {"member": "7.9 per nm², or 1/2 for each (1×1) cell of the unreconstructed face", "note": "Back bonds broken in the cell: 8. Added atoms that lie beneath a neighbour: 0. Atoms other than H, N, O, S and halogens that lie over 1.2 Å from the starting places that they best match: 4 Cu (up to 1.3 Å). New bonds among the surface's own atoms: 8 Cu–Cu.", "r²SCAN+rVV10": -0.26, "RPBE": -0.04, "rev-vdW-DF2": -0.14}, {"member": "11.8 per nm², or 3/4 for each (1×1) cell of the unreconstructed face", "note": "The added atoms lie on the surface, and break none of its back bonds.", "r²SCAN+rVV10": -0.24, "RPBE": -0.02, "rev-vdW-DF2": -0.12}, {"member": "15.8 per nm², or 1 for each (1×1) cell of the unreconstructed face", "note": "Back bonds broken in the cell: 8. Added atoms that lie beneath a neighbour: 1. Atoms other than H, N, O, S and halogens that lie over 1.2 Å from the starting places that they best match: 4 Cu (up to 1.3 Å). New bonds among the surface's own atoms: 8 Cu–Cu. A structure with no broken back bond, and no added atom beneath a neighbour, is within 0.01 eV for each added atom, which is too near to rank.", "r²SCAN+rVV10": -0.18, "RPBE": 0.06, "rev-vdW-DF2": -0.05}, {"member": "23.7 per nm², or 3/2 for each (1×1) cell of the unreconstructed face", "note": "Back bonds broken in the cell: 24. Added atoms that lie beneath a neighbour: 4. Atoms other than H, N, O, S and halogens that lie over 1.2 Å from the starting places that they best match: 8 Cu (up to 1.8 Å). With so many moved, another matching of the atoms could give far fewer broken and new bonds. New bonds among the surface's own atoms: 12 Cu–Cu.", "r²SCAN+rVV10": -0.06, "RPBE": 0.17, "rev-vdW-DF2": 0.05}], "agreement": {"margin": 0.03, "all methods": {"on_each_member's_sign": {"agree": 1, "disagree": 3, "too_close_to_tell": 2}, "on_each_pair's_order": {"agree": 8, "disagree": 1, "too_close_to_tell": 6}}, "RPBE against r²SCAN+rVV10": {"on_each_member's_sign": {"agree": 1, "disagree": 3, "too_close_to_tell": 2}, "on_each_pair's_order": {"agree": 8, "disagree": 1, "too_close_to_tell": 6}, "mean_difference": 0.255, "mean_absolute_difference_as_percent_of_the_mean_size": 118.6, "mean_absolute_difference_in_changes_between_members_as_percent_of_their_mean_size": 56.0}, "rev-vdW-DF2 against r²SCAN+rVV10": {"on_each_member's_sign": {"agree": 5, "disagree": 1}, "on_each_pair's_order": {"agree": 9, "disagree": 0, "too_close_to_tell": 6}, "mean_difference": 0.138, "mean_absolute_difference_as_percent_of_the_mean_size": 64.3, "mean_absolute_difference_in_changes_between_members_as_percent_of_their_mean_size": 37.6}}}, {"quantity": "the change of the work function, in eV", "methods_and_checks": [{"for": ["1.0 per nm², or 1/16 for each (1×1) cell of the unreconstructed face", "3.9 per nm², or 1/4 for each (1×1) cell of the unreconstructed face", "11.8 per nm², or 3/4 for each (1×1) cell of the unreconstructed face"], "about": "r²SCAN+rVV10, on the lowest structures that a search on learned potentials and DFT's relaxations found. A mean or a change counts from the starting surface. RPBE and rev-vdW-DF2 are single points on the r²SCAN+rVV10 structures and lattice, and of those only rev-vdW-DF2 has dispersion. The cell keeps the untreated lattice, so a modified layer can be strained. Energies have no zero-point, thermal or spin–orbit terms, and none is a barrier. Against measurements, r²SCAN+rVV10 overbound atoms on metals by a mean 12% of their bonds (28% for halogens), where RPBE erred by 5%, and its shifts of levels were off by 38%. Both missed our marks."}, {"for": ["7.9 per nm², or 1/2 for each (1×1) cell of the unreconstructed face", "15.8 per nm², or 1 for each (1×1) cell of the unreconstructed face", "23.7 per nm², or 3/2 for each (1×1) cell of the unreconstructed face"], "about": "r²SCAN+rVV10, on the lowest structures that a search on learned potentials and DFT's relaxations found. A mean or a change counts from the starting surface. RPBE and rev-vdW-DF2 are single points on the r²SCAN+rVV10 structures and lattice, and of those only rev-vdW-DF2 has dispersion. The cell keeps the untreated lattice, so a modified layer can be strained. Energies have no zero-point, thermal or spin–orbit terms, and none is a barrier. Against measurements, r²SCAN+rVV10 overbound atoms on metals by a mean 12% of their bonds (28% for halogens), where RPBE erred by 5%, and its shifts of levels were off by 38%. Both missed our marks. A rebuilt layer's shift of levels depends on the structure that its search ended in, which all the methods share. In 76 such layers a second search moved it by a mean 22% (0.24 eV) in r²SCAN+rVV10, and by up to 2 eV, with a change of sign. It moved 78 plain overlayers' shifts by a mean 4%, and seven of those by 0.05 to 0.5 eV."}], "members": [{"member": "1.0 per nm², or 1/16 for each (1×1) cell of the unreconstructed face", "r²SCAN+rVV10": 0.0, "RPBE": 0.0, "rev-vdW-DF2": 0.0}, {"member": "3.9 per nm², or 1/4 for each (1×1) cell of the unreconstructed face", "r²SCAN+rVV10": 0.0, "RPBE": 0.01, "rev-vdW-DF2": 0.0}, {"member": "7.9 per nm², or 1/2 for each (1×1) cell of the unreconstructed face", "r²SCAN+rVV10": 0.13, "RPBE": 0.14, "rev-vdW-DF2": 0.11}, {"member": "11.8 per nm², or 3/4 for each (1×1) cell of the unreconstructed face", "r²SCAN+rVV10": 0.19, "RPBE": 0.19, "rev-vdW-DF2": 0.15}, {"member": "15.8 per nm², or 1 for each (1×1) cell of the unreconstructed face", "r²SCAN+rVV10": 0.18, "RPBE": 0.17, "rev-vdW-DF2": 0.13}, {"member": "23.7 per nm², or 3/2 for each (1×1) cell of the unreconstructed face", "r²SCAN+rVV10": 0.42, "RPBE": 0.42, "rev-vdW-DF2": 0.33}], "agreement": {"margin": 0.03, "all methods": {"on_each_member's_sign": {"agree": 4, "disagree": 0, "too_close_to_tell": 2}, "on_each_pair's_order": {"agree": 12, "disagree": 0, "too_close_to_tell": 3}}, "RPBE against r²SCAN+rVV10": {"on_each_member's_sign": {"agree": 4, "disagree": 0, "too_close_to_tell": 2}, "on_each_pair's_order": {"agree": 12, "disagree": 0, "too_close_to_tell": 3}, "mean_difference": 0.00167, "mean_absolute_difference_as_percent_of_the_mean_size": 3.3, "mean_absolute_difference_in_changes_between_members_as_percent_of_their_mean_size": 4.8}, "rev-vdW-DF2 against r²SCAN+rVV10": {"on_each_member's_sign": {"agree": 4, "disagree": 0, "too_close_to_tell": 2}, "on_each_pair's_order": {"agree": 12, "disagree": 0, "too_close_to_tell": 3}, "mean_difference": -0.0333, "mean_absolute_difference_as_percent_of_the_mean_size": 21.7, "mean_absolute_difference_in_changes_between_members_as_percent_of_their_mean_size": 22.8}}}, {"quantity": "the energy to take off Cu(g), in eV", "methods_and_checks": ["r²SCAN+rVV10. Each value is one local removal from the lowest structure that a search found, with ligands from within 5 Å. What stays behind was only relaxed, so a value is an upper bound, and can jump by several eV between members with the atom that was within reach and how well its hole heals. All the methods share those structures, so their agreement doesn't make such a jump a trend in etching. None has been checked against a measurement. RPBE and rev-vdW-DF2 are single points on the r²SCAN+rVV10 structures and lattice, and of those only rev-vdW-DF2 has dispersion. The cell keeps the untreated lattice, so a modified layer can be strained. Energies have no zero-point, thermal or spin–orbit terms, and none is a barrier."], "members": [{"member": "1.0 per nm², or 1/16 for each (1×1) cell of the unreconstructed face", "note": "Bonds cut: 8 Cu–Cu and 1 Cu–H.", "r²SCAN+rVV10": 4.65, "RPBE": 3.35, "rev-vdW-DF2": 4.01}, {"member": "3.9 per nm², or 1/4 for each (1×1) cell of the unreconstructed face", "note": "Bonds cut: 8 Cu–Cu and 3 Cu–H.", "r²SCAN+rVV10": 4.41, "RPBE": 3.13, "rev-vdW-DF2": 3.79}, {"member": "7.9 per nm², or 1/2 for each (1×1) cell of the unreconstructed face", "note": "Bonds cut: 8 Cu–Cu and 2 Cu–H.", "r²SCAN+rVV10": 4.48, "RPBE": 3.16, "rev-vdW-DF2": 3.85}, {"member": "11.8 per nm², or 3/4 for each (1×1) cell of the unreconstructed face", "note": "Bonds cut: 7 Cu–Cu and 3 Cu–H.", "r²SCAN+rVV10": 4.34, "RPBE": 3.27, "rev-vdW-DF2": 3.82}, {"member": "15.8 per nm², or 1 for each (1×1) cell of the unreconstructed face", "note": "Bonds cut: 7 Cu–Cu and 4 Cu–H.", "r²SCAN+rVV10": 3.95, "RPBE": 2.84, "rev-vdW-DF2": 3.41}, {"member": "23.7 per nm², or 3/2 for each (1×1) cell of the unreconstructed face", "note": "Bonds cut: 5 Cu–Cu and 4 Cu–H.", "r²SCAN+rVV10": 4.4, "RPBE": 3.12, "rev-vdW-DF2": 3.74}], "agreement": {"margin": 0.03, "all methods": {"on_each_member's_sign": {"agree": 6, "disagree": 0}, "on_each_pair's_order": {"agree": 10, "disagree": 3, "too_close_to_tell": 2}}, "RPBE against r²SCAN+rVV10": {"on_each_member's_sign": {"agree": 6, "disagree": 0}, "on_each_pair's_order": {"agree": 10, "disagree": 3, "too_close_to_tell": 2}, "mean_difference": -1.23, "mean_absolute_difference_as_percent_of_the_mean_size": 28.1, "mean_absolute_difference_in_changes_between_members_as_percent_of_their_mean_size": 46.3}, "rev-vdW-DF2 against r²SCAN+rVV10": {"on_each_member's_sign": {"agree": 6, "disagree": 0}, "on_each_pair's_order": {"agree": 11, "disagree": 1, "too_close_to_tell": 3}, "mean_difference": -0.602, "mean_absolute_difference_as_percent_of_the_mean_size": 13.8, "mean_absolute_difference_in_changes_between_members_as_percent_of_their_mean_size": 25.7}}}, {"quantity": "the energy to take off CuH(g), in eV", "methods_and_checks": ["r²SCAN+rVV10. Each value is one local removal from the lowest structure that a search found, with ligands from within 5 Å. What stays behind was only relaxed, so a value is an upper bound, and can jump by several eV between members with the atom that was within reach and how well its hole heals. All the methods share those structures, so their agreement doesn't make such a jump a trend in etching. None has been checked against a measurement. RPBE and rev-vdW-DF2 are single points on the r²SCAN+rVV10 structures and lattice, and of those only rev-vdW-DF2 has dispersion. The cell keeps the untreated lattice, so a modified layer can be strained. Energies have no zero-point, thermal or spin–orbit terms, and none is a barrier."], "members": [{"member": "1.0 per nm², or 1/16 for each (1×1) cell of the unreconstructed face", "note": "Bonds cut: 8 Cu–Cu and 4 Cu–H. It had none of its 1 ligand, and took 1 from other atoms.", "r²SCAN+rVV10": 4.37, "RPBE": 2.92, "rev-vdW-DF2": 3.6}, {"member": "3.9 per nm², or 1/4 for each (1×1) cell of the unreconstructed face", "note": "Bonds cut: 8 Cu–Cu and 5 Cu–H. It had 1 of its 1 ligand already.", "r²SCAN+rVV10": 4.13, "RPBE": 2.71, "rev-vdW-DF2": 3.39}, {"member": "7.9 per nm², or 1/2 for each (1×1) cell of the unreconstructed face", "note": "Bonds cut: 8 Cu–Cu and 3 Cu–H. It had 1 of its 1 ligand already.", "r²SCAN+rVV10": 4.09, "RPBE": 2.63, "rev-vdW-DF2": 3.37}, {"member": "11.8 per nm², or 3/4 for each (1×1) cell of the unreconstructed face", "note": "Bonds cut: 7 Cu–Cu and 7 Cu–H. It had 1 of its 1 ligand, but by the net change it left 1 of those behind, and took 1 from other atoms.", "r²SCAN+rVV10": 3.93, "RPBE": 2.79, "rev-vdW-DF2": 3.36}, {"member": "15.8 per nm², or 1 for each (1×1) cell of the unreconstructed face", "note": "Bonds cut: 7 Cu–Cu and 4 Cu–H. It had 1 of its 1 ligand already.", "r²SCAN+rVV10": 3.49, "RPBE": 2.23, "rev-vdW-DF2": 2.85}, {"member": "23.7 per nm², or 3/2 for each (1×1) cell of the unreconstructed face", "note": "Bonds cut: 5 Cu–Cu and 4 Cu–H. It had 1 of its 1 ligand already.", "r²SCAN+rVV10": 3.48, "RPBE": 2.16, "rev-vdW-DF2": 2.79}], "agreement": {"margin": 0.03, "all methods": {"on_each_member's_sign": {"agree": 6, "disagree": 0}, "on_each_pair's_order": {"agree": 11, "disagree": 2, "too_close_to_tell": 2}}, "RPBE against r²SCAN+rVV10": {"on_each_member's_sign": {"agree": 6, "disagree": 0}, "on_each_pair's_order": {"agree": 12, "disagree": 2, "too_close_to_tell": 1}, "mean_difference": -1.34, "mean_absolute_difference_as_percent_of_the_mean_size": 34.3, "mean_absolute_difference_in_changes_between_members_as_percent_of_their_mean_size": 34.8}, "rev-vdW-DF2 against r²SCAN+rVV10": {"on_each_member's_sign": {"agree": 6, "disagree": 0}, "on_each_pair's_order": {"agree": 11, "disagree": 0, "too_close_to_tell": 4}, "mean_difference": -0.688, "mean_absolute_difference_as_percent_of_the_mean_size": 17.6, "mean_absolute_difference_in_changes_between_members_as_percent_of_their_mean_size": 20.4}}}]}